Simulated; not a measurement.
{"formula": "AlTi4S8", "space_group": "F-43m", "property": "magnetic moments under pressure", "method": {"name": "r²SCAN, from cells of slightly less and more volume with the shape and atoms relaxed, at 0 K", "program": "dft", "known_error": "In our tests of r²SCAN on three strongly magnetic metals, the net moment's fall with pressure was within 12% of the measured one in two of them, but three times too small in YFe₂, and in 29 crystals whose d ln m/d ln V was 1 or more, another meta-GGA found no magnetic order in half, and typically differed by a factor of two in the rest."}, "notes": ["The remaining notes are on the crystal's structure and ground state.", "Without a U, r²SCAN can turn an insulating sulfide or selenide with moments into a metal, as r²SCAN did GaV₄S₈ in our tests, though most such metals had no gap in HSE06 either.", "r²SCAN can give a metal moments that are too large, or that the real one lacks, and can choose the wrong order."], "values": {"log_moment_slope_with_log_volume": 1.05, "hydrostatic_bulk_modulus_GPa": 70.9}, "structure": {"cell": {"a": 9.996}, "sites": [["Al", "4a", 0, 0, 0], ["Ti", "16e", 0.3875, 0.3875, 0.3875], ["S", "16e", 0.1312, 0.1312, 0.1312], ["S", "16e", 0.6242, 0.6242, 0.6242]], "relaxed_in": "r²SCAN", "starting_structure": "a calculated one, made by putting other elements into a structure from the Materials Project or the Crystallography Open Database and relaxing it with the learned potential PET-OMat"}, "ground_state": {"method": "r²SCAN", "program": "dft", "energy_above_hull_meV_per_atom": 0, "magnetic_order": "antiferromagnetic"}, "notes_on_the_results": {"notes": ["With 2% less and more volume (steps of 0.02 in ln V), and the shape and atoms relaxed, in the same magnetic order, the pressure changes by +1.48 and −1.36 GPa, which is a bulk modulus of 70.9 GPa.", "The integral of the spin density's size, which is 0.23 μB per atom, changes by −2.30% when squeezed and by +1.91% when stretched, so d ln m/d ln V is 1.05."]}, "run_times": {"this_property": ["r²SCAN relaxation in a fixed cell, 5 runs (26 atoms, 245 k-points, spin-polarised): from 30 s (1 step) to 61 s (4 steps) on 16 vCPUs (AMD EPYC), summing to 4.0 min."]}}